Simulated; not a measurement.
{"step": "SiHCl3* → SiCl3* + H*", "covered_by": "Me-amd*, 5 in the cell, or 3.2 a nm²", "abbreviations": {"Me-amd": "N,N'-dimethylacetamidinate, C4H9N2"}, "face": "CoSi(100)", "about": "Part of a network of reactions for the thermal atomic layer deposition of CoSi on itself. The slab was cut from the crystal at rev-vdW-DF2's lattice (a = 4.419 Å), and is 7.5 Å thick, with its lowest 50% of atoms held and Co and Si outermost. In rev-vdW-DF2 it had the lowest surface energy, by only 1 to 3%, of 29 endings of 6 low-index faces that aren't polar, each in its smallest cell, at chemical potentials midway between those of the film's equilibria with its two neighbouring solids. In rev-vdW-DF2's tests of this slab with Cl, CO and an adatom, a finer k-mesh than the energies' moved an energy of adsorption by up to 0.008 eV (0.5%), a wider cell (where the site was the same) by 0.005 eV (0.3%), and more held layers by 0.01 eV (0.7%), where the percentages are of those energies' mean size. The clean slab has no moment in rev-vdW-DF2, but r²SCAN+rVV10 has a magnetic state that is 20 meV an atom lower, which isn't used.", "method": "Plane-wave PAW DFT in our DFT code. rev-vdW-DF2 made the structures and vibrations, from starts that learned potentials proposed, and r²SCAN+rVV10, optB88-vdW and RPBE are single points on those structures. optB88-vdW is close kin to rev-vdW-DF2, so their agreement shows little. RPBE has no dispersion, so it binds large fragments too weakly, to the slab and to each other. A star marks what is adsorbed. Energies are electronic, with no zero-point energy unless they say so. PET-MAD ran with D3 dispersion. The slab is Co64Si64, with its lowest 64 atoms held, in a cell of 1.56 nm² by 27.5 Å, with a dipole correction. Its k-mesh is 2×2 shifted for structures and 2×2 shifted for energies, which are extrapolated from a Gaussian smearing of 0.2 eV. Each energy had a search for lower electronic states. rev-vdW-DF2's also tested for a magnet, and the other methods have spin only where it found one. In a bond or a structure the slab's atoms are marked (s) and the layer's (l), and z is from the slab's highest atom under the layer alone. Atoms count as bonded within 1.22 times the sum of their covalent radii plus 0.1 Å, and hollows of different stacking aren't told apart. Wavenumbers are with the slab held still, so by the reduced mass the stretch of a bond to one of its atoms is too low, by up to about half where that atom is much the lighter. The layer is held still too, so the stretch of a heavy atom's bond to one of its light atoms can be several times too low. The layer's copies are spectators, and whatever the equation names is added to them. Every structure has that same count, which stay whole on the slab but are arranged anew, and its energy is taken against the layer alone, as its own search arranged it, which needn't be the lowest way. What is added can squeeze the spectators into the rest of a small cell, which can cost more than on a wide face at this coverage. Only a metal atom that is added, bare or in a complex, may bond to spectators, and not if one of its ligands is their like. Any other bond to one counts as another species, and so as another step. Whether such a layer would form, or last at a process's temperature, isn't tested here. Each reactant and product is at its lowest found, in a cell of its own with the whole layer. But SiHCl3* was sought by landing the free molecule, so a lower form may lie behind a barrier. A path may pass through such a form, and the values still count from the given one.", "the_layer_alone_in_rev-vdW-DF2": {"copies_by_their_bonds": {"N to 1 Co; N to 1 Si": 5}}, "search": "The learned potential PET-MAD began 18 scans and 40 guesses with the bonds half made, tried tops in 144 further arrangements of the spectators, and refined the lowest. DFT tried 1 of its lowest paths, and a lower one may exist. Moves between sites, of the spectators too, are taken to be faster than the step.", "known_errors": ["Against 15 barriers of small molecules on Ru, Rh, Ir and NiAl, derived from measurements (three are those of functionals that match molecular beams, one of them RPBE), the mean absolute error was 0.41 eV (46% of the mean size) in rev-vdW-DF2, 0.50 (55%) in r²SCAN+rVV10, 0.35 (39%) in optB88-vdW and 0.16 (18%) in RPBE. On average rev-vdW-DF2 put the 7 from the gas 0.56 eV (77%) too low, the 5 splittings on the surface 0.29 eV (31%) too low and the 3 recombinations 0.28 eV (22%) too high. In rev-vdW-DF2, 29 differences between them of over 0.2 eV (0.87 on average) were 58% off, and 86% had the right sign. So rev-vdW-DF2 missed our pass mark (0.2 eV and 25%, with differences under 50% off and 85% right in sign). RPBE met it. Trends between faces are barely tested. No measured case had a halogen, a precursor or a large ligand, or was on Mo or a silicide.", "That check is of clean faces. Among spectators only two values were checked, water's binding among O on Ru and CO's barrier to burning among O on Rh (with 0.44 of a layer, against the measured 0.5), and the mean absolute error was 0.18 eV (20% of the mean size) in rev-vdW-DF2, 0.33 (37%) in r²SCAN+rVV10, 0.18 (21%) in optB88-vdW and 0.27 (30%) in RPBE. These are too few for a pass.", "A lower arrangement may exist. A fragment that is no step's reactant has seldom had such a start.", "Of 161 random states and tops on covered faces, a search twice as long from another seed found one lower by over 0.1 eV for 29 (18%), by 1.12 eV at most, and only a higher one for 25. It found one for 1 of the 2 that had none.", "In 14 random cases with no spin in the narrower cells, VASP's r²SCAN+rVV10 gave the saddles' heights over their two ends within 0.008 eV of this program's on average (1.0% of their mean size), and 0.04 eV at worst."], "outcome": "The top is a saddle that was converged on DFT's forces, with a negative curvature along its mode. DFT relaxations from its two sides gave the structures before and after it. Those could stop at 0.05 eV/Å, so either may be a shelf and no true minimum. The saddle's mode hardly changes the reacting Si–H distance, so it's mainly another motion, such as a turn, a slide or an approach to the slab.", "top_above_the_reactants_eV": {"covered": {"rev-vdW-DF2": 0.65, "r²SCAN+rVV10": 0.5, "optB88-vdW": 0.72, "RPBE": 2.09, "range": "1.59 eV, 161% of their mean size (0.22 eV without RPBE)"}, "clean": {"r²SCAN+rVV10": -0.05, "optB88-vdW": 0.15, "RPBE": 0.04}}, "top_above_the_free_molecule_eV": {"covered": {"rev-vdW-DF2": 0.09, "r²SCAN+rVV10": -0.09, "optB88-vdW": -0.01, "RPBE": 2.14, "range": "2.23 eV, 383% of their mean size (0.18 eV without RPBE)", "signs": "differ"}, "clean": {"r²SCAN+rVV10": -1.32, "optB88-vdW": -1.04, "RPBE": 0.04}}, "rates": {"about": "By transition-state theory, at kT/h over the highest in free energy of the top and the two sides, with no tunnelling, diffusion or count of equivalent paths. Where two fragments meet, a constant is per site, and is to be multiplied by both coverages. The adsorbate's atoms vibrate harmonically on a rigid slab, with imaginary modes and those under 50 cm⁻¹ raised to that, which understates the entropy of what is loosely bound. They leave out the layer's own vibrations and the entropy of its arrangements. The products apart have no energy here, so no rise to them is counted.", "°C": [200, 300, 400], "forward": {"rev-vdW-DF2_zero_point_change_to_the_top_eV": -0.07, "rev-vdW-DF2_prefactor_over_the_top_at_300_°C_per_s": "1.5e+11", "log10_rate_constant_per_s": {"rev-vdW-DF2": [5.0, 6.1, 6.9], "r²SCAN+rVV10": [6.5, 7.3, 7.9], "optB88-vdW": [4.3, 5.5, 6.3], "RPBE": [-10.4, -6.6, -4.0], "range": [16.9, 13.9, 11.9], "range_without_RPBE": [2.2, 1.8, 1.6]}}, "from_the_gas": {"about": "Of an ideal gas that is trapped at every collision, and then either leaves or takes this step, on 15 sites a nm². It assumes a free way to where the path begins, which may be a ready hole in the layer, so the real chance may be orders of magnitude lower.", "collisions_per_site_and_s_at_10_Pa": [6900.0, 6300.0, 5800.0], "log10_chance_per_collision_if_the_way_in_is_free": {"rev-vdW-DF2": [-5.7, -5.4, -5.2], "r²SCAN+rVV10": [-3.7, -3.8, -3.8], "optB88-vdW": [-4.6, -4.5, -4.4], "RPBE": [-27.5, -23.4, -20.5], "range": [23.8, 19.6, 16.7], "range_without_RPBE": [2.0, 1.6, 1.4]}}}, "in_rev-vdW-DF2": {"apart": {"SiHCl3*": "it lies clear of the slab", "H*": "H to 1 Co"}, "along_the_path": {"before": {"eV_against_the_top_on_the_structures_mesh": -0.6, "parting_Si2–H3_Å": 1.48, "bonded": "it lies clear of the slab"}, "top": {"eV_against_the_top_on_the_structures_mesh": 0.0, "parting_Si2–H3_Å": 1.6, "bonded": "H to 1 Co"}, "after": {"eV_against_the_top_on_the_structures_mesh": -0.84, "parting_Si2–H3_Å": 2.69, "bonded": "Si to 1 Co; H to 2 Co"}}, "at_the_top": {"bonds_to_the_slab_Å": {"H3–Co(s)": [1.7]}, "own_bonds_Å": {"Cl1–Si2": 2.12, "Si2–H3": 1.6, "Si2–Cl4": 2.09, "Si2–Cl5": 2.07}, "bader_charge_e": -0.24, "bader_charges_e": {"Cl1": -0.74, "Si2": 2.48, "H3": -0.52, "Cl4": -0.73, "Cl5": -0.74}, "work_function_eV": {"the_layer_alone": 2.56, "with_it": 3.02}, "wavenumbers_cm-1": "82i 71 79 97 101 116 178 189 203 357 465 495 529 879 1385", "to_the_nearest_spectators_Å": ["Cl5–H(l) 2.45", "Si2–H(l) 2.52", "Cl1–H(l) 2.59"], "structure_Å": "Cl1 0.00 0.00 4.42; Si2 -1.32 -0.82 2.98; H3 -0.74 -0.54 1.52; Cl4 -3.17 -0.09 3.64; Cl5 -1.17 -2.80 3.53; Co(s) -1.39 -0.73 -0.04; H(l) -3.62 -2.94 3.49; H(l) -1.36 1.41 1.79; H(l) 2.55 0.46 4.29"}}, "notes": ["SiHCl3* is bound differently on the clean face (Si to 1 Co; Cl to 1 Co (×2)), so the two faces' values are of unlike states.", "Some of the clean face's values are from a cell of another width.", "On the clean face, the Si–H distance is already 1.96 Å in the minimum before the saddle, which is past what counts as a bond. ", "Where a top lies below the reactants or the products, the barrier is only the rise to the higher of those."], "doubts": ["Some of these results are doubtful; see the notes after them."], "notes_on_the_results": {"doubts": ["SiHCl3* on the clean face has a pose 0.54 eV lower in rev-vdW-DF2 that counts as broken, though its Si–H distance is only 1.91 Å, so its energy depends on where a bond is taken to end.", "In rev-vdW-DF2 4 of 5 starts of SiHCl3* on the clean face didn't stay as they were. The lowest of those became SiCl3* + H*, 0.54 eV below the given state, which may be short-lived.", "On PET-MAD 16 of 112 starts of SiHCl3* on the clean face broke up, so it may split as it lands. Its state is only the lowest that stayed whole."]}, "run_times": ["a search for a fragment's layers with the learned potential PET-MAD (248 atoms): 10,028 s on 16 vCPUs (AMD EPYC).", "anneals by molecular dynamics, and relaxations with a learned potential, and not DFT (203 atoms): 44 s on one shared H100.", "relaxations with a learned potential, and not DFT (203 atoms): 2 s on one shared H100.", "rev-vdW-DF2 relaxation of a slab in our DFT code, 4 runs (203 atoms): 464 to 829 s each on 16 vCPUs (AMD EPYC).", "rev-vdW-DF2 single point on a slab in our DFT code, with a search for lower electronic states, 3 runs (203 to 208 atoms): 127 to 2,764 s each on 16 vCPUs (AMD EPYC, Intel Xeon).", "a search for a fragment's poses with the learned potential PET-MAD (133 atoms): 1,006 s on 16 vCPUs (AMD EPYC).", "a search for a step's saddles with the learned potential PET-MAD, 2 runs (133 to 208 atoms): 3,218 to 7,427 s each on 16 vCPUs (AMD EPYC, Intel Xeon).", "a search for a fragment's poses among spectators with the learned potential PET-MAD (208 atoms): 2,064 s on 16 vCPUs (Intel Xeon).", "rev-vdW-DF2 search for a saddle and its ends in our DFT code, with the learned potential PET-MAD choosing the steps (208 atoms): 1,712 s on 16 vCPUs (Intel Xeon).", "r²SCAN+rVV10 single point on a slab in our DFT code, with a search for lower electronic states, 2 runs (203 to 208 atoms): 330 to 444 s each on 16 vCPUs (AMD EPYC, Intel Xeon).", "optB88-vdW single point on a slab in our DFT code, with a search for lower electronic states, 2 runs (203 to 208 atoms): 118 to 139 s each on 16 vCPUs (AMD EPYC, Intel Xeon).", "RPBE single point on a slab in our DFT code, with a search for lower electronic states, 2 runs (203 to 208 atoms): 82 to 97 s each on 16 vCPUs (AMD EPYC, Intel Xeon).", "rev-vdW-DF2 force constants of an adsorbate by finite differences in our DFT code (208 atoms): 1,200 s on 16 vCPUs (AMD EPYC)."]}